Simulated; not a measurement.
{"property": "binding energies and charge levels of a defect pair", "host": "germanium", "formula": "Ge", "space_group": "Fd-3m", "defect": "an interstitial F next to an interstitial F", "symbol": "F_i–F_i", "method": "The defects' values and the gaps are calculated by DFT, and not measured. The main ones are the hybrid HSE06's, with r²SCAN's beside them where those were obtained. The program is the DFT code, a plane-wave PAW code, at 420 eV, with one mean-value k-point in each supercell. In every functional the cell is held at r²SCAN's lattice, and the host's sites and the distances between them are r²SCAN's. At each charge r²SCAN relaxed many starts in the small cell (sites, bonds made or broken, spins and random moves), and the best of those in the main cell. HSE06 then relaxed the best few at the charges that might be stable, with further starts where a carrier might settle on one atom. In the main cell the lowest states' energies add r²SCAN's change from that k-point to a 2×2×2 mesh. Charged cells have Kumagai and Oba's correction (Phys. Rev. B 89, 195205), by our own code, with the static permittivity. Band edges are the perfect crystal's in the same functional, a hybrid's from a coarse mesh plus r²SCAN's change to a fine one, and they aren't shifted to the measured gap. As a check of the size, r²SCAN's lowest structures were relaxed again in the large cell. There is no spin–orbit coupling, dispersion term or vibrational energy. Each run's spin is collinear and fixed. Open shells with no net spin were tried only on dangling bonds in a covalent crystal, or where some moments had turned over by themselves. Holes on separate anions were mostly tried only with parallel spins, so their net spin is undecided.", "known_error": "Against 60 measured levels of pairs, most of them in Si and none a deep one in an oxide, this method's HSE06 missed by 0.09 eV on average and by at most 0.42, so close levels or spins may be in the wrong order, and 14 of the 60 came out metastable or at or beyond a band's edge. Against 18 measured binding energies HSE06 missed by 0.21 eV on average and by at most 0.74, nearly always binding too strongly. Other functionals' values weren't checked against measurements. Levels in wide-gap oxides and nitrides are probably less sure, since they move with the share of exact exchange. The large cell moved about 95% of r²SCAN's levels and bindings by 0.09 eV or less, though it tends to move a layered host's further. Searching 61 defects again, with three times the random moves, found a lower state in HSE06 for 5 of them, by 0.2 to 0.5 eV, and at 7 of 183 stable charges.", "definitions": "The two parts are nearest neighbours of their kinds of site, and an interstitial lies beside its partner or on an atom beside it. A binding energy is the separate parts' energy less the pair's, so it's positive where they attract. At a fixed charge the parts share it in the cheapest way that their counted states allow, which may leave a hole (h⁺) or an electron (e⁻) to the crystal. At a given Fermi level each has its own stable charge, and electrons come and go at that level. A neutral defect is the lowest of its neutral state and its charged ones with their carriers given to the crystal, at the band's edge or self-trapped. Each charge has the lowest sites, shape and spin that were found for it, so a level may join states on unlike sites. Levels are thermodynamic. Stable charges, structures and unlabelled values are HSE06's. A level at or just beyond an edge is of a localised state, and may lie inside the real gap, above all where HSE06's is too narrow. Another functional's values are for the same charges, from its own valence band, and may lie outside its own gap. They're left out where no such state was obtained in it, or its lowest isn't counted. A state isn't counted if a carrier has over 30% of its weight spread on the far half of the atoms, so shallow, hydrogen-like levels are missing, and such a donor or acceptor shows as charged across the gap. Nor is one in which the host breaks down at an extreme charge, by joining its anions with more holes than the parts bring or by further atoms leaving their sites, though most that have a milder charge's shape do count, as do most pairs with v_O at +2. Such states weren't searched in full. A state's energy is its cell's less the perfect cell's, with its electrons exchanged at the valence band's top and no reservoir for its atoms. Its nearest atoms are in Å from its middle. An atom's moment is the spin in its share of the cell, which can be a neighbour's dangling bond's. A small v is a vacancy.", "notes_with_values_in_HSE06_unless_they_name_another_method": [], "band_gap_eV": {"HSE06": 0.75, "r2SCAN": 0.35}, "binding_energies": {"at_fixed_charge": [{"reaction": "F_i(-1) + F_i(+1) → F_i–F_i(0)", "binding_eV": {"HSE06": 0.95, "r2SCAN": 0.98, "r2SCAN_in_the_large_cell": 0.99}}, {"reaction": "F_i(-1) + F_i(-1) → F_i–F_i(-2)", "binding_eV": {"HSE06": -0.16, "r2SCAN": -0.15, "r2SCAN_in_the_large_cell": -0.15}}], "by_fermi_level_in_HSE06": [{"fermi_level": "the valence band's top", "reaction": "F_i(+1) + F_i(+1) + 2 e⁻ → F_i–F_i(0)", "binding_eV": {"HSE06": 0.71}}, {"fermi_level": "mid-gap", "reaction": "F_i(-1) + F_i(-1) → F_i–F_i(0) + 2 e⁻", "binding_eV": {"HSE06": 0.44}}, {"fermi_level": "the conduction band's bottom", "reaction": "F_i(-1) + F_i(-1) → F_i–F_i(-2)", "binding_eV": {"HSE06": -0.16}}], "between_neutral_defects_in_HSE06": {"binding_eV": {"HSE06": 1.19}, "with_their_carriers_in_the_crystal": ["F_i(-1)"]}}, "stable_charges_in_HSE06": [0, -2], "charge_transition_levels": [{"transition": "(0/-2)", "above_valence_band_eV": {"HSE06": 0.68, "r2SCAN": 0.48, "r2SCAN_in_the_large_cell": 0.49}, "below_conduction_band_in_HSE06_eV": 0.07}], "parts_alone": {"F_i": {"stable_charges_in_HSE06": [1, -1], "charge_transition_levels": [{"transition": "(+1/-1)", "above_valence_band_eV": {"HSE06": 0.12, "r2SCAN": -0.09, "r2SCAN_in_the_large_cell": -0.08}, "below_conduction_band_in_HSE06_eV": 0.63}]}}, "states": [{"method": "HSE06, with r²SCAN's change to the finer mesh in its energy", "charge": 2, "stable_for_fermi_levels_eV": null, "net_spin_μB": 0, "structure": "One F lies between the sites, with 2 Ge at 1.91 Å. One F lies between the sites, with 2 Ge at 1.91 Å. Those two atoms are 2.78 Å apart. Of the host's other atoms, these have drawn apart: Ge–Ge from 2.46 to 3.70 Å and Ge–Ge from 2.46 to 3.70 Å.", "energy_eV": {"HSE06": -1613.677}, "of_which_Kumagai_Oba_correction_eV": 0.341}, {"method": "HSE06, with r²SCAN's change to the finer mesh in its energy", "charge": 0, "stable_for_fermi_levels_eV": [0.0, 0.68], "net_spin_μB": 0, "structure": "One F lies between the sites, with 2 Ge at 1.92 to 2.16 Å and 1 F at 2.30 Å. One F lies between the sites, with 2 Ge at 1.92 to 2.16 Å and 1 F at 2.30 Å. Those two atoms are 2.30 Å apart. Of the host's other atoms, these have drawn apart: Ge–Ge from 2.46 to 3.38 Å.", "energy_eV": {"HSE06": -1614.44}, "of_which_Kumagai_Oba_correction_eV": 0, "nearest_atoms": ["F -0.49 -0.49 0.92", "F 0.49 0.49 -0.92", "Ge -1.03 -1.04 -0.85", "Ge 1.04 1.03 0.85", "Ge 2.36 2.36 -0.70", "Ge -2.36 -2.36 0.70", "Ge -2.21 0.68 -2.15", "Ge 2.21 -0.69 2.15", "Ge -0.68 2.21 2.15", "Ge 0.69 -2.21 -2.15", "Ge -0.69 2.10 -3.49", "Ge 0.69 -2.11 3.49", "Ge -2.11 0.69 3.49", "Ge 2.11 -0.69 -3.49", "Ge 0.75 3.57 -2.11", "Ge -0.75 -3.57 2.11", "Ge -3.57 -0.75 2.11", "Ge 3.57 0.75 -2.11"], "next_state_found": {"method": "HSE06, with r²SCAN's change to the finer mesh in its energy", "higher_by_eV": {"HSE06": 0.06}, "net_spin_μB": 0, "structure": "One F lies between the sites, with 2 Ge at 1.90 to 1.98 Å and 1 F at 2.37 Å. One F lies between the sites, with 2 Ge at 1.96 to 2.54 Å and 1 F at 2.37 Å. Those two atoms are 2.37 Å apart. Of the host's other atoms, these have drawn apart: Ge–Ge from 2.46 to 3.49 Å."}}, {"method": "HSE06, with r²SCAN's change to the finer mesh in its energy", "charge": -2, "stable_for_fermi_levels_eV": [0.68, 0.75], "net_spin_μB": 0, "structure": "One F lies between the sites, with 10 Ge at 2.34 to 2.89 Å. One F lies between the sites, with 10 Ge at 2.34 to 2.89 Å. Those two atoms are 4.65 Å apart.", "energy_eV": {"HSE06": -1613.088}, "of_which_Kumagai_Oba_correction_eV": 0.213, "nearest_atoms": ["F 2.11 0.69 -0.69", "F -2.11 -0.69 0.69", "Ge 0.78 -0.67 0.67", "Ge -0.78 0.67 -0.67", "Ge -0.70 -2.09 2.09", "Ge 0.70 2.09 -2.09", "Ge 3.53 -0.70 -2.12", "Ge -3.53 0.70 2.12", "Ge -3.53 -2.12 -0.70", "Ge 3.53 2.12 0.70", "Ge 2.15 -2.17 -0.71", "Ge -2.15 2.17 0.71", "Ge 2.15 0.71 2.17", "Ge -2.15 -0.71 -2.17", "Ge -2.12 -0.72 3.56", "Ge 2.12 0.72 -3.56", "Ge -2.12 -3.56 0.72", "Ge 2.12 3.56 -0.72", "Ge -4.98 -0.71 0.71", "Ge 4.98 0.71 -0.71"], "next_state_found": {"method": "HSE06, with r²SCAN's change to the finer mesh in its energy", "higher_by_eV": {"HSE06": 0.07}, "net_spin_μB": 0, "structure": "One F lies between the sites, with 10 Ge at 2.30 to 2.90 Å and 1 F at 2.66 Å. One F lies between the sites, with 10 Ge at 2.30 to 2.90 Å and 1 F at 2.66 Å. Those two atoms are 2.66 Å apart."}}], "search": {"charges_tried": [-4, -3, -2, -1, 0, 1, 2], "r2SCAN_relaxations_in_the_small_cell": 450, "r2SCAN_relaxations_in_the_main_cell": 22, "HSE06_relaxations": 7}, "host_crystal": {"lattice": "relaxed in r²SCAN", "primitive_cell_Å": ["0.0000 2.8377 -2.8377", "-2.8373 -2.8377 0.0000", "0.0000 2.8377 2.8377"], "atoms_Å": ["Ge -2.1280 0.7094 -2.1283", "Ge -0.7093 2.1283 2.1283"], "static_permittivity_in_r2SCAN_xx_yy_zz": [17.6, 17.6, 17.6], "supercells": {"small": {"atoms": 64, "nearest_image_Å": 11.3}, "main": {"atoms": 216, "nearest_image_Å": 17.0, "matrix": [[3, 6, 3], [3, 0, 3], [3, 0, -3]], "k_point": [0.23, -0.23, -0.25]}, "large": {"atoms": 440, "nearest_image_Å": 23.7}}}, "run_times": ["search of many r²SCAN relaxations, four at a time, in the small cell, 9 runs (65 to 66 atoms): 879 to 2,402 s each on 16 vCPUs (AMD EPYC).", "r²SCAN relaxation, in the main cell: 79 s on 32 vCPUs (AMD EPYC).", "r²SCAN relaxation, in the main cell, 22 runs: 6 to 17 s each on one H100.", "HSE06 band edges, in the primitive cell (2 atoms): 10 s on 32 vCPUs (AMD EPYC).", "r²SCAN band edges, in the primitive cell, 2 runs (2 atoms): 6 to 20 s each on 32 vCPUs (AMD EPYC).", "HSE06 relaxation, in the main cell, 8 runs: 16 to 22 s each on one H100.", "r²SCAN single point, in the main cell on 2×2×2 k-points: 239 s on 32 vCPUs (AMD EPYC).", "r²SCAN single point, in the main cell on 2×2×2 k-points, 14 runs: 10 to 11 s each on one H100.", "r²SCAN single point, in the main cell, 7 runs: 5 s each on one H100.", "r²SCAN relaxation, in the large cell, 3 runs: 14 to 22 s each on one H100."]}